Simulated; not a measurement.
{"formula": "Sc5Ru4Al", "space_group": "P4/mmm", "property": "plasma frequency and Fermi velocity", "method": {"name": "r²SCAN", "program": "The DFT code and BoltzTraP2 26.3.1", "known_error": "In our tests on 28 metals, its plasma frequencies missed the measured ones by 13% in the median and were mostly too high, most of all in the magnets Fe and FeSn, at 1.7 and 2.6 times the measured."}, "notes": ["BoltzTraP2 interpolated the bands from 814 irreducible k-points. The sums over the Fermi surface are at 300 K, without spin–orbit coupling. The plasma frequency is Drude's, unscreened. All electrons are taken to have one mean free path λ, which isn't calculated. Correlations that make electrons heavier are left out."], "structure": {"cell": {"a": 3.23, "c": 16.251}, "sites": [["Sc", "1a", 0, 0, 0], ["Sc", "2g", 0, 0, 0.1939], ["Sc", "2g", 0, 0, 0.3846], ["Ru", "2h", 0.5, 0.5, 0.0989], ["Ru", "2h", 0.5, 0.5, 0.297], ["Al", "1d", 0.5, 0.5, 0.5]], "relaxed_in": "r²SCAN", "starting_structure": "a calculated one from the Alexandria database"}, "values": {"plasma_frequency_eV": 5.51, "rms_fermi_velocity_1e5_m_per_s": 6.07, "resistivity_times_mean_free_path_1e-16_ohm_m2": 10.6, "lowest_plasma_frequency_eV": 4.55, "highest_plasma_frequency_eV": 5.93, "resistivity_times_mean_free_path_along_best_axis_1e-16_ohm_m2": 9.08, "resistivity_times_mean_free_path_along_worst_axis_1e-16_ohm_m2": 15.9}, "ground_state": {"method": "r²SCAN", "program": "dft", "energy_above_hull_meV_per_atom": 21, "magnetic_order": "none"}, "notes_on_the_results": {"notes": ["The plasma frequency is 5.93 eV in the ab plane and 4.55 along c, with a root mean square of 5.51. On their own k-mesh, these sums have 0.53 states per eV and atom at the Fermi level.", "The resistivity times λ is 9.08 × 10⁻¹⁶ Ω m² in the ab plane and 15.9 along c, with a harmonic mean of 10.6."]}, "run_times": {"this_property": ["r²SCAN single point with band energies (10 atoms, 288 k-points, bands at 56 k-points): 16 s on 4 vCPUs (AMD EPYC).", "r²SCAN single point with band energies, 6 runs (10 atoms, 288 k-points): from 10 s (bands at 132 k-points) to 23 s (bands at 814 k-points) on 16 vCPUs (AMD EPYC), summing to 99 s.", "BoltzTraP2, band interpolation and Boltzmann transport, 4 runs (10 atoms, 9 bands): from 7 s (56 irreducible k-points) to 14 s (814 irreducible k-points) on 4 vCPUs (AMD EPYC), summing to 40 s.", "Together these used 30 vCPU-minutes."]}}